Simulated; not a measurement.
{"film": "amorphous In–Ga–Zn oxide (In:Ga:Zn = 1:2:1)", "defect": "an oxygen vacancy", "method": "Plane-wave PAW DFT in VASP 6.6.1, with the potentials In_d, Ga_d_GW, Zn, O and H, at 450 eV, in a periodic amorphous cell of about 72 metal atoms, made self-consistent at the one k-point (¼, ¼, ¼). Each run begins with a rough one in PBEsol, which in a charged cell gives a BRMIX warning, as it starts from neutral atoms. Every run is a single point at a structure that r²SCAN relaxed in our DFT code, in a cell that a learned potential had quenched. A defect's structure is a minimum from a search about one site. It needn't be the lowest there, nor its charge the stable one. The cell has one defect for about 100 O, and a uniform background cancels any charge. Its O are matched to the perfect film's by the least movement, which also names any vacant site, and a distance from the defect is from the nearest of that site and its H. The O K edge is the absorption of X-rays by one O's 1s electron, in the dipole approximation, as the mean of three polarisations. The cell is made self-consistent, without spin, with a whole 1s electron or half of one taken from that O and from the cell, in the meta-GGA r²SCAN or LAK. With that density held, the empty levels are found at four special k-points. A line's energy is its level, plus the cost in total energy of the whole hole in the same functional, plus one constant for each method, which puts crystalline ZnO's highest peak at 537.6 eV, the median of seven published spectra, which span 1.1 eV. Lines are Gaussians, 1 eV wide at half height, and there are no vibrations or excitations of a second electron. Everything is for 528 to 548 eV. The edge is where the cross-section first reaches 0.25 Mb, the mean energy is weighted by it, and a peak is a maximum that stands out by 3% of the highest. An initial-state shift is the depth of r²SCAN's 1s level with no hole, less the mean in the perfect cell. For that, the levels of the half of the atoms that lie furthest from the defect are aligned with the perfect cell's. The O is the hydroxyl's, or at a vacancy the one within 4 Å whose level the vacancy changes most, up or down. It's compared with the O at the same site of the perfect film. A film's spectrum would be the mean over all its O. In, Ga and Zn count as bonded to O within 2.65, 2.35 and 2.5 Å, and to H within 2.45, 2.2 and 2.25, and H to O within 1.3.", "film's_making": "The film is modelled by 8 cubic, periodic and stoichiometric cells of 171 atoms, with no surface and no hydrogen of their own. A learned potential cooled each from a melt, at 10 K/ps from 1,900 to 700 K, at no pressure. r²SCAN relaxed the cells to zero pressure, though a cube keeps a shear stress of about 1 GPa, and aged them: it put a vacancy (neutral, and +2) or a proton at each O, or a hydride beside each metal atom, relaxed, undid that and relaxed again, and kept any form that was over 0.04 eV lower with no O–O or metal–metal bond. A wider search can still find lower ones. A sputtered or ALD film isn't made so, and its structure may differ.", "known_errors": "At three sites in r²SCAN with a whole hole, a 3×3×3 mesh in place of the four k-points changed the cross-section by 1% on average, and moved the edge and peaks by at most 0.1 eV, though a faint peak can come or go. No larger cell was tried, and no second code has repeated a spectrum.", "lab_check": "Six measured peaks of crystalline β-Ga₂O₃, In₂O₃ and Mg(OH)₂ were compared with our nearest ones. On the scale that we had fixed beforehand, from the highest peaks of ZnO and MgO, r²SCAN's with a whole hole were 1.0 eV off on average, or 30% of the peaks' spacing, which misses our bar of 15%. That matched different peaks of MgO, so after seeing the spectra we set the scale here on ZnO alone. On it the miss is 0.5 eV (15%) with a whole hole in either functional, which is no fresh test. Half a hole does as well on the oxides, but gives no separate first peak in the hydroxide. The heights weren't checked, and we found no measured spectrum of a film like these or of a defect.", "series": "O K edges: oxygen vacancies in amorphous In–Ga–Zn oxide (In:Ga:Zn = 1:2:1)", "cell": {"name": "cell 5, site 163", "atoms_with_no_defect": "In18 Ga36 Zn18 O99", "side_Å": 13.03, "film's_density_g/cm³": 5.66}, "charge": "0", "metals_about_the_vacant_site_in_the_perfect_film": "InGaZn", "atoms_within_4_Å_of_the_defect_or_described_below,_by_their_numbers_in_this_cell,_xyz_in_Å": "the vacant site: 0.00 0.00 0.00; Ga 42: -1.42 -0.56 0.35; Zn 59: -0.14 1.81 0.15; O 156: 1.73 1.55 -0.67; In 12: 1.82 -0.33 -1.61; O 113: -2.09 -0.47 -1.57; O 114: -1.47 -2.43 0.63; Zn 61: 2.22 -2.06 1.11; O 111: 0.47 -1.03 -3.03; O 122: -2.75 -0.15 1.74; Ga 25: -1.09 -0.01 -3.08; O 140: -0.57 2.70 1.83; O 100: 3.13 -0.24 1.14; O 145: 2.45 -2.18 -0.91; Ga 26: 3.31 1.46 0.47; O 86: -0.81 3.44 -1.02; O 141: -0.51 1.77 -3.21; Zn 57: -0.72 -3.05 2.30; Zn 62: 0.59 -0.52 3.89; O 155: 1.33 1.22 3.55", "about_this_form": ["The perfect film here is a lower form of the cell, to which the search for this defect led."], "O": "atom 156", "is": "the most changed O within 4 Å", "neighbours_(and_how_many_O_each_metal_has)": "Ga at 1.95 Å (4 O), Zn at 2.07 Å (3 O), Zn at 2.09 Å (5 O), In at 2.11 Å (4 O)", "from_the_defect_Å": 2.42, "in_the_perfect_film": "Ga at 1.90 Å (4 O), Zn at 1.99 Å (4 O), Zn at 2.00 Å (5 O), In at 2.19 Å (5 O)", "moved_from_there_Å": 0.27, "initial-state_shift_in_r²SCAN_eV": 0.61, "of_which_the_change_from_the_perfect_film_eV": 0.51, "absorption_in_the_perfect_film": {"cross-section_in_Mb_at_every_0.5_eV_from_528_eV": {"r²SCAN, whole hole": "0.00 0.00 0.00 0.00 0.00 0.00 0.03 0.09 0.17 0.28 0.43 0.66 0.93 1.19 1.36 1.21 0.97 0.80 0.68 0.57 0.50 0.47 0.48 0.45 0.47 0.54 0.59 0.61 0.57 0.53 0.52 0.46 0.44 0.44 0.44 0.42 0.43 0.44 0.41 0.36 0.33", "r²SCAN, half a hole": "0.00 0.00 0.00 0.00 0.00 0.02 0.05 0.12 0.22 0.30 0.39 0.56 0.75 1.02 1.25 1.31 1.25 1.12 0.93 0.75 0.64 0.63 0.59 0.56 0.58 0.63 0.68 0.70 0.69 0.68 0.61 0.54 0.52 0.53 0.52 0.53 0.56 0.54 0.46 0.40 0.40", "LAK, whole hole": "0.00 0.00 0.00 0.00 0.00 0.01 0.03 0.09 0.17 0.28 0.45 0.70 0.99 1.27 1.36 1.14 0.87 0.72 0.63 0.52 0.45 0.44 0.44 0.43 0.45 0.51 0.56 0.57 0.54 0.52 0.51 0.46 0.43 0.43 0.42 0.41 0.43 0.44 0.40 0.34 0.33"}, "peaks_in_eV_(and_Mb)": {"r²SCAN, whole hole": "535.0 (1.36), 541.4 (0.61)", "r²SCAN, half a hole": "535.4 (1.32), 541.4 (0.70), 546.1 (0.56)", "LAK, whole hole": "534.8 (1.37), 541.3 (0.57)"}, "edge_eV": {"r²SCAN, whole hole": 532.38, "r²SCAN, half a hole": 532.17, "LAK, whole hole": 532.37}, "mean_energy_eV": {"r²SCAN, whole hole": 538.92, "r²SCAN, half a hole": 539.21, "LAK, whole hole": 538.87}}, "absorption_with_the_defect": {"cross-section_in_Mb_at_every_0.5_eV_from_528_eV": {"r²SCAN, whole hole": "0.00 0.00 0.00 0.00 0.00 0.02 0.16 0.37 0.35 0.30 0.39 0.64 0.99 1.32 1.39 1.12 0.93 0.78 0.62 0.52 0.43 0.39 0.40 0.43 0.45 0.50 0.54 0.53 0.51 0.49 0.46 0.42 0.37 0.36 0.38 0.40 0.39 0.39 0.42 0.43 0.41", "r²SCAN, half a hole": "0.00 0.00 0.00 0.00 0.01 0.07 0.27 0.46 0.42 0.32 0.38 0.56 0.85 1.24 1.42 1.38 1.30 1.08 0.86 0.67 0.54 0.51 0.50 0.51 0.57 0.62 0.63 0.62 0.61 0.60 0.55 0.48 0.44 0.44 0.45 0.45 0.45 0.48 0.49 0.46 0.45", "LAK, whole hole": "0.00 0.00 0.00 0.00 0.00 0.04 0.21 0.35 0.30 0.30 0.41 0.68 1.06 1.39 1.34 1.04 0.87 0.70 0.56 0.47 0.39 0.35 0.37 0.41 0.44 0.48 0.51 0.50 0.48 0.47 0.46 0.42 0.37 0.35 0.37 0.39 0.39 0.40 0.43 0.42 0.39"}, "peaks_in_eV_(and_Mb)": {"r²SCAN, whole hole": "531.6 (0.39), 534.8 (1.41), 541.1 (0.54)", "r²SCAN, half a hole": "531.6 (0.48), 535.0 (1.42), 540.8 (0.64), 546.8 (0.49)", "LAK, whole hole": "531.5 (0.36), 534.7 (1.43), 541.0 (0.51)"}, "edge_eV": {"r²SCAN, whole hole": 531.18, "r²SCAN, half a hole": 530.96, "LAK, whole hole": 531.1}, "mean_energy_eV": {"r²SCAN, whole hole": 538.57, "r²SCAN, half a hole": 538.67, "LAK, whole hole": 538.53}}, "change_from_the_perfect_film_eV": {"edge": {"r²SCAN, whole hole": -1.2, "r²SCAN, half a hole": -1.21, "LAK, whole hole": -1.27}, "mean energy": {"r²SCAN, whole hole": -0.35, "r²SCAN, half a hole": -0.53, "LAK, whole hole": -0.34}}, "run_times": ["r²SCAN ground state, with core levels and field gradients, in VASP, 2 runs (170 to 171 atoms): 624 to 688 s each on 16 vCPUs (AMD EPYC, Intel Xeon).", "r²SCAN single point with a core hole, and its absorption at that density, in VASP, 2 runs (170 to 171 atoms): 1,658 to 2,019 s each on 16 vCPUs (Intel Xeon).", "r²SCAN single point with half a core hole, and its absorption at that density, in VASP, 2 runs (170 to 171 atoms): 2,943 to 4,513 s each on 16 vCPUs (AMD EPYC).", "LAK single point with a core hole, and its absorption at that density, in VASP, 2 runs (170 to 171 atoms): 1,893 to 3,302 s each on 16 vCPUs (AMD EPYC).", "LAK ground state, with core levels and field gradients, in VASP, 2 runs (170 to 171 atoms): 929 to 1,172 s each on 16 vCPUs (AMD EPYC, Intel Xeon)."]}